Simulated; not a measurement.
{"formula": "MnF3", "space_group": "P4_2/mnm", "property": "refractive index and optical absorption", "method": {"name": "r²SCAN+U by independent particles, moved to HSE06's gap, without excitons, local fields, phonons or spin–orbit coupling", "program": "dft", "known_error": "We have no test on magnets, and in our tests on 54 other crystals with direct gaps over 1.2 eV, it missed the refractive index measured below the gap by 3% on average."}, "notes": ["The onsets share the error of HSE06's gap. In our tests on 44 magnetic insulators of 3d metals, HSE06 missed the measured gap, mostly an edge of absorption, by 0.7 eV on average, and was usually too wide.", "The remaining notes are on the crystal's structure and ground state.", "In our tests on five chlorides and bromides, the gap in r²SCAN with a U was up to 1.5 eV too narrow. We have tested no fluoride, whose gap may be several eV too narrow.", "r²SCAN+U can choose the wrong magnetic order, or give one to a crystal that really has none."], "caution": "Some of these results are doubtful; see the notes after them.", "values": {"refractive_index_at_long_wavelengths": 1.69, "electronic_permittivity": 2.85, "refractive_index_at_589_nm": 1.76, "refractive_index_at_589_nm_by_polarisation": {"across c": 1.78, "along c": 1.72}, "birefringence_at_long_wavelengths": 0.01, "birefringence_at_589_nm": 0.055, "abbe_number": 9.9, "onset_of_direct_absorption_at_1_per_μm_eV": 3.25, "onset_above_band_gap_eV": 0.01, "onset_of_direct_absorption_at_10_per_μm_eV": 3.26, "direct_absorption_at_589_nm_per_μm": 0, "efficiency_of_an_ideal_solar_cell_0.5_μm_thick_by_direct_absorption_percent": 2.6}, "structure": {"cell": {"a": 4.899, "c": 8.47}, "sites": [["Mn", "4e", 0, 0, 0.1755], ["F", "4f", 0.1744, 0.1744, 0], ["F", "8j", 0.1963, 0.1963, 0.3202]], "relaxed_in": "r²SCAN+U (U = 1.7 eV on Mn)", "starting_structure": "a calculated one from the Materials Project"}, "ground_state": {"method": "r²SCAN+U", "program": "dft", "energy_above_hull_meV_per_atom": 45, "magnetic_order": "antiferromagnetic"}, "notes_on_the_results": {"notes": ["Every transition is moved up by 1.80 eV, which makes the least direct gap 3.25 eV, as in HSE06. That is also its band gap, to within 0.02 eV.", "The transition across r²SCAN+U's least direct gap, at Z, is weak: its Kane energy 2|p|²/m is 0.51 eV, as a mean over polarisations (0.77 across c and 0.00 along c). That is summed over the 2 transitions within about 0.03 eV of the lowest. No transition at that point up to 3.0 eV higher has a mean Kane energy of 1 eV. But absorption is strong just above that gap, so the transition across the least direct gap doesn't describe the edge.", "Some polarisation reaches 1 per μm at 3.25 eV, and at 3.35 eV all of them do, a spread of 0.11 eV. By axis, it is first reached at 3.25 eV across c and 3.35 eV along c.", "Up to 10 eV, the mean ε₂, smoothed by 0.1 eV, has 5 peaks, of which the lowest in energy and the most prominent are 2.9 at 4.0 eV, 1.4 at 5.6 eV, 1.5 at 6.7 eV and 3.3 at 8.9 eV.", "The shift exceeds the gap that it corrects, so the strength of the absorption near the edge is uncertain. Where that absorption is strong, the index is uncertain too, even at long wavelengths. In a magnet one shift for all transitions is crude, and those within an ion's own shell, which colour many such crystals, are missing.", "The remaining notes are on the crystal's structure and ground state.", "The crystal lies 45 meV per atom above another structure of this formula, a measured one (COD 2310706) in space group C2/c."]}, "run_times": {"this_property": ["HSE06 single point with band energies (16 atoms, 75 k-points, bands at 6 k-points, spin-polarised): 83 s on 16 vCPUs (Intel Xeon).", "r²SCAN+U single point with independent-particle optics (16 atoms, 256 k-points, 138 bands, k·p interpolation between the k-points, spin-polarised): 27 s on 16 vCPUs (AMD EPYC).", "r²SCAN+U single point with independent-particle optics (16 atoms, 256 k-points, 1 k-point for the optics, 41 empty bands, spin-polarised): 58 s on 16 vCPUs (Intel Xeon).", "Together these used 45 vCPU-minutes."]}}